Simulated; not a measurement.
{"formula": "Mg5Au4Al4", "space_group": "I4/m", "property": "optical response and colour of a metal", "method": {"name": "r²SCAN", "program": "dft", "known_error": "In our tests on 21 metals, its reflectance near 633 nm missed the measured one by 4 percentage points in the median, but by 19 to 28 in copper, TiN and AuAl₂, and in an earlier test by 38 in VN."}, "notes": ["The spectrum is that of independent particles, without local fields or spin–orbit coupling. The free electrons' damping isn't calculated, but taken as 0.1 eV. The transitions between bands are smeared by 0.1 eV, and their lifetimes, which would smooth peaks and dips, are left out.", "A reflectance is a flat surface's at normal incidence, and the colour is that of its mirror reflection in daylight. They and ε are means over polarisations. The film is free-standing and has that mean ε, and the sunlight is AM1.5G. The sphere is far smaller than the wavelength, and a value for a range is a mean over photon energy.", "r²SCAN puts the filled d bands of Au too high, so any transitions from them begin too low, in a true metal by some tenths of an eV.", "The lowest plasmon is taken as the first energy at which ε₁ rises through zero with an ε₂ under 2, or under 5 if that zero is sharp. The strongest peak of energy loss can lie far higher. Over 8 eV ε₁ often grazes zero, so the plasmon can be many eV wide, and another zero could have counted. Its energy hasn't been tested against measurement."], "values": {"unscreened_plasma_energy_of_free_electrons_eV": 5.77, "least_unscreened_plasma_energy_over_polarisations_eV": 5.23, "polarisation_of_plasmon_and_onset": "along c", "lowest_plasmon_eV": 11.98, "interband_onset_eV": null, "reflectance_percent": {"450 nm": 75, "550 nm": 76, "633 nm": 77, "650 nm": 76}, "permittivity_at_633_nm": {"ε1": -21, "ε2": 21}, "interband_ε2": {"0.5 eV": 149, "0.75 eV": 84, "1 eV": 59, "1.25 eV": 37, "1.5 eV": 29, "2 eV": 19, "3 eV": 8.3, "5 eV": 2.1}, "plasmonic_quality_−ε1/ε2_at_633_nm": 1.0, "colour_CIELAB": {"L*": 90, "a*": 0, "b*": 1, "C*": 1}, "sunlight_absorbed_by_an_opaque_piece_percent": 21, "daylight_through_a_10_nm_film_percent": 20, "width_of_hyperbolic_range_eV": 0.0, "absorption_of_a_small_sphere_in_water_um2_per_um3": {"400 to 700 nm": 11, "700 to 1350 nm": 2.3}, "mean_interband_ε2_from_800_to_2500_nm": 64}, "structure": {"cell": {"a": 10.886, "c": 4.025}, "sites": [["Mg", "2a", 0, 0, 0], ["Mg", "8h", 0.2993, 0.3673, 0], ["Au", "8h", 0.057, 0.2444, 0], ["Al", "8h", 0.105, 0.5785, 0]], "relaxed_in": "r²SCAN", "starting_structure": "a calculated one from the Alexandria database"}, "ground_state": {"method": "r²SCAN", "program": "dft", "energy_above_hull_meV_per_atom": 61, "magnetic_order": "none"}, "notes_on_the_results": {"notes": ["The free electrons' plasma energy is 5.77 eV (5.2 across c and 6.7 along c). The plasmon is given for light polarised along c, where the crystal conducts best. With the transitions between bands, the lowest plasmon lies at 11.98 eV, where that polarisation's ε₁ rises through zero and ε₂, with the free electrons' part, is 1.2.", "Up to 8 eV, the mean ε₂ of the transitions between bands has a local peak of 2.6 at 6.3 eV. For light polarised along c, the ε₂ of the transitions between bands is already over 1 at 0.3 eV, the lowest energy that is looked at, so no onset is given. A clear window, in which it stays under 1 just above the plasmon, is looked for only where the plasmon lies under 5 eV.", "At 633 nm, depending on the polarisation, it reflects 79% across c and 72% along c, a contrast of 7 points.", "The absorption of a small sphere of it in water has no strong, clear peak between 0.5 and 5 eV, but rises to 256 μm² per μm³ by 5 eV. The sphere's plasmon needs ε₁ near −3.5 and a small ε₂."]}, "run_times": {"this_property": ["r²SCAN single point with independent-particle optics (13 atoms, 324 k-points, 162-point k-mesh for the optics, 143 bands, k·p interpolation between the k-points): 78 s on 4 vCPUs (AMD EPYC)."]}}